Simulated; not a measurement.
{"formula": "Cu3(C2H3O2)2(C2H6OS)2(N3)4", "space_group": "P-1", "property": "a calculation that gave no result", "of": {"calculation": "magnetocrystalline anisotropy", "settings": {"functional": "r2SCAN", "self-consistent": false}}, "method": {"name": "magnetocrystalline anisotropy, for the crystal as relaxed in r²SCAN+rVV10", "program": "dft"}, "notes": ["The remaining notes are on the crystal's structure and ground state.", "r²SCAN makes azides too stable beside N₂. So an azide can seem stable though the real one would release energy by giving off N₂.", "Without a U, the gap in r²SCAN+rVV10 of a compound with moments on an open d shell can be several times too narrow.", "r²SCAN+rVV10 can choose the wrong magnetic order, or give one to a crystal that really has none."], "caution": "The crystal's structure or ground state is in some doubt; see the notes after the results.", "structure": {"cell": {"a": 8.306, "b": 8.436, "c": 9.187, "alpha": 91.64, "beta": 110.82, "gamma": 115.69}, "sites": [["Cu", "1a", 0, 0, 0], ["Cu", "2i", 0.3158, 0.3146, 0.9367], ["C", "2i", 0.031, 0.63, 0.7549], ["C", "2i", 0.0677, 0.9137, 0.3132], ["C", "2i", 0.2089, 0.959, 0.4841], ["C", "2i", 0.2834, 0.6496, 0.2322], ["O", "2i", 0.1012, 0.2195, 0.7275], ["O", "2i", 0.1118, 0.3312, 0.0418], ["O", "2i", 0.1286, 0.0127, 0.2241], ["N", "2i", 0.2527, 0.0723, 0.9806], ["N", "2i", 0.3362, 0.589, 0.6087], ["N", "2i", 0.3864, 0.5709, 0.7373], ["N", "2i", 0.3786, 0.0493, 0.0796], ["N", "2i", 0.4347, 0.5495, 0.8726], ["N", "2i", 0.4966, 0.0241, 0.1696], ["H", "2i", 0.0123, 0.4359, 0.3665], ["H", "2i", 0.1106, 0.5764, 0.8425], ["H", "2i", 0.117, 0.7756, 0.7733], ["H", "2i", 0.1852, 0.8382, 0.5318], ["H", "2i", 0.1729, 0.6756, 0.1451], ["H", "2i", 0.1867, 0.0476, 0.5553], ["H", "2i", 0.3243, 0.7129, 0.3538], ["H", "2i", 0.3586, 1.0309, 0.4942], ["H", "2i", 0.4132, 0.6954, 0.207], ["S", "2i", 0.1862, 0.4121, 0.2189]], "relaxed_in": "r²SCAN+rVV10", "starting_structure": "a measured one from the Crystallography Open Database"}, "ground_state": {"method": "r²SCAN+rVV10", "program": "dft", "energy_above_hull_meV_per_atom": 371, "magnetic_order": "ferromagnetic", "kind_of_order_is_decided_in_this_method": false}, "notes_on_the_results": {"notes": ["The anisotropy is not settled, since second variation couldn't be solved, and self-consistent runs alone aren't made for an order of so low a symmetry. The finest k-mesh has 27 points, with a smearing of 0.05 eV.", "The remaining notes are on the crystal's structure and ground state.", "Its volume ends 7% smaller than in the measured structure from which it began. The calculation leaves out thermal and zero-point expansion.", "The magnetic order is undecided, since the lowest states are too close to rank with confidence."]}, "run_times": {"this_calculation": ["r²SCAN single point with force-theorem magnetic anisotropy, stopped by an error (49 atoms, 3×3×3 k-mesh, spin-polarised): 88 s on 16 vCPUs (AMD EPYC).", "r²SCAN single point (49 atoms, 3×3×3 k-mesh, spin-polarised): 47 s on 16 vCPUs (AMD EPYC).", "pymatgen, Ewald sums of magnetic dipoles: 1 s on 4 vCPUs (Intel Xeon).", "Together these used 36 vCPU-minutes."]}}